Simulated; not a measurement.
{"formula": "Mo2BC", "space_group": "Cmcm", "property": "sound speeds, the Debye temperature, and rough estimates of the thermal conductivity", "method": {"name": "Christoffel's equation for sound, starting from the crystal as relaxed in SCAN", "program": "VASP 6.6.1", "run_in": "SCAN", "by_quantity": ["Debye temperature, longitudinal speed of sound, transverse speed of sound: SCAN, from the elastic constants"], "in_general": "The elastic constants, from strained cells in the ground state's own method, give the speeds and the Debye temperature. Cahill's model gives the conductivity of a glass, and Slack's formula a rough one for the crystal, with no scattering calculated and the anharmonicity guessed from Poisson's ratio. In our test on 51 measured crystals, with r²SCAN's elastic constants, Slack's was typically off by a factor of 2.6, either way. The ground state's own program gives the stresses. Our own scripts fit the elastic constants to them, and apply the published formulas."}, "values": {"longitudinal_sound_speed_of_a_polycrystal_in_km/s": 8.3, "shear_sound_speed_of_a_polycrystal_in_km/s": 4.73, "Debye_mean_of_the_sound_speeds_in_km/s": 5.24, "highest_sound_speed_in_any_direction_in_km/s": 8.78, "lowest_sound_speed_in_any_direction_in_km/s": 4.45, "acoustic_impedance_of_a_polycrystal_in_MRayl": 72.1, "Debye_temperature_from_the_elastic_constants_in_K": 718, "least_lattice_thermal_conductivity_at_300_K_by_Cahill's_model_in_W/(m_K)": 1.51, "lattice_thermal_conductivity_at_300_K_by_Slack's_formula_in_W/(m_K)": null}, "structure": {"cell": {"a": 3.088, "b": 17.417, "c": 3.055}, "sites": [["Mo", "4c", 0, 0.0722, 0.25], ["Mo", "4c", 0, 0.3154, 0.25], ["B", "4c", 0, 0.472, 0.25], ["C", "4c", 0, 0.1917, 0.25]], "relaxed_in": "SCAN", "starting_structure": "a calculated one from the Materials Project"}, "notes_on_the_results": {"notes": ["Sound, from the elastic constants by VASP's SCAN: in a polycrystal 8.30 km/s lengthwise and 4.73 in shear, from a bulk modulus of 339 GPa, a shear modulus of 194 GPa and a density of 8.68 g/cm³. Its acoustic impedance is 72.1 MRayl.", "The three waves' speeds in km/s are 8.08, 5.54 and 4.59 along a; 8.18, 4.59 and 4.45 along b; 8.31, 5.54 and 4.45 along c. Over all directions they range from 4.45 to 8.78.", "Debye temperature: 718 K, from a mean speed of 5.24 km/s, which is over the single crystal's directions and weights the slowest waves most.", "Cahill's model gives 1.51 W/(m K) at 300 K for the conductivity that its lattice would have as a glass, which is roughly the least that it could have.", "In SCAN it is a metal, whose electrons carry and scatter heat, so Slack's estimate is left out."]}, "run_times": {"this_calculation": ["The learned potential PET-OMat, finite-difference Hessian to precondition DFT's relaxation, 6 runs (8 atoms): 8 to 9 s each on 4 vCPUs (Intel Xeon), summing to 53 s.", "VASP, SCAN relaxation in a fixed cell for the elastic constants, 6 runs (8 atoms, 22×22×22 k-mesh): from 2.0 h (4 steps) to 3.2 h (5 steps) on 32 vCPUs, summing to 15 h.", "Together these used 492 vCPU-hours."]}}